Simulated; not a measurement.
{"material": "amorphous Zr₅₀Ta₁₉Ti₁₇Al₁₄ oxide", "nominal_atomic_percent": {"Al": 4.63, "O": 66.94, "Ta": 6.28, "Ti": 5.62, "Zr": 16.53}, "how_its_cells_were_made": "The learned potential PET-MAD-S 1.6 cooled 6 melts of about 99 atoms (starting temperature 3200 to 4300 K) at 71 to 96 K/ps, with its pressure corrected to DFT's, to 45% of their starting temperature, and then to 300 K in a few ps. VASP, in r²SCAN+rVV10 without spin, then relaxed each glass's atoms and volume at 0 K. Springs kept the hot anions from pairing. So fast a quench leaves more disorder than a real glass has, and the composition may really crystallise or unmix.", "cell": "Number 5 of 6. One cell's values scatter about the glass's.", "atoms_in_the_cell": {"Al": 4, "O": 65, "Ta": 6, "Ti": 6, "Zr": 16}, "structure": {"method": "A learned potential's quench, last relaxed in r²SCAN+rVV10 by our DFT code.", "cubic_cell_side_angstrom": 10.501, "positions_angstrom": {"Al": [[6.85, 9.48, 0.12], [2.42, 6.05, 4.07], [4.89, 9.36, 3.9], [9.29, 9.71, 3.81]], "O": [[7.53, 9.1, 7.56], [4.87, 5.95, 9.54], [9.35, 5.04, 5.52], [5.21, 0.55, 3.73], [5.71, 8.37, 9.72], [7.68, 0.21, 9.6], [0.97, 2.17, 6.35], [9.34, 2.44, 0.33], [2.26, 6.52, 8.82], [2.59, 0.57, 4.71], [7.04, 6.46, 7.89], [5.47, 1.57, 6.19], [3.76, 1.39, 0.96], [2.8, 4.16, 7.42], [9.99, 5.79, 9.73], [10.48, 6.95, 7.23], [9.66, 10.47, 1.28], [3.02, 9.24, 8.57], [6.22, 2.74, 3.25], [4.6, 7.34, 7.24], [9.11, 9.16, 5.45], [8.38, 6.15, 2.56], [3.45, 8.91, 4.77], [7.8, 4.73, 10.45], [1.52, 0.87, 9.87], [3.52, 3.12, 5.14], [5.4, 4.39, 6.04], [1.0, 3.86, 10.2], [8.35, 3.95, 7.91], [7.72, 3.21, 5.35], [0.3, 4.25, 7.71], [10.17, 9.73, 8.44], [3.24, 7.91, 0.38], [0.33, 0.29, 3.75], [8.1, 1.13, 6.62], [2.19, 6.4, 5.75], [8.77, 3.57, 2.45], [7.95, 8.02, 0.42], [5.07, 8.2, 2.59], [0.16, 6.03, 1.96], [10.13, 2.78, 4.34], [6.01, 2.78, 0.78], [7.23, 6.78, 5.42], [3.88, 3.25, 2.65], [8.15, 8.61, 2.92], [2.42, 7.43, 2.95], [0.08, 8.45, 3.24], [5.78, 2.72, 8.31], [1.19, 2.37, 2.27], [2.84, 5.35, 1.17], [3.18, 1.47, 7.45], [6.11, 0.02, 1.33], [1.42, 4.62, 3.91], [3.37, 3.1, 9.69], [4.91, 0.46, 9.4], [5.87, 6.1, 1.47], [5.2, 9.74, 6.9], [10.06, 2.14, 8.51], [4.09, 5.73, 3.64], [0.32, 8.06, 0.43], [6.49, 5.05, 3.75], [8.33, 0.71, 3.57], [2.5, 9.93, 2.04], [6.22, 8.75, 4.82], [1.3, 9.23, 6.12]], "Ta": [[10.19, 8.75, 6.88], [6.31, 8.02, 6.68], [9.47, 3.97, 9.53], [1.52, 5.69, 7.3], [1.84, 9.44, 3.64], [9.51, 7.67, 1.75]], "Ti": [[4.07, 7.46, 9.0], [5.28, 1.42, 2.08], [4.97, 2.24, 9.83], [4.4, 3.01, 6.81], [4.81, 4.09, 4.07], [3.93, 6.87, 1.79]], "Zr": [[9.49, 2.79, 6.46], [9.74, 1.71, 2.36], [6.77, 6.48, 9.92], [7.01, 4.28, 1.88], [6.74, 7.15, 3.41], [1.69, 2.33, 4.42], [2.56, 3.27, 1.09], [6.55, 0.49, 7.82], [3.03, 10.18, 10.4], [7.39, 4.99, 6.34], [1.22, 6.27, 0.19], [9.74, 0.55, 9.88], [1.67, 2.6, 8.36], [9.9, 4.79, 3.64], [6.93, 1.49, 4.79], [3.19, 10.09, 6.63]]}}, "density": {"method": "The volume that VASP's r²SCAN+rVV10 gave after the learned potential's quench.", "known_error": "It was 4% from the measured density (root mean square) in 45 oxide glasses and dense films.", "g_per_cm3": 5.71}, "thermal_conductivity": {"method": "Calculated by the harmonic theory of Allen and Feldman, in r²SCAN+rVV10 without spin, by our plane-wave PAW DFT code. That relaxed the cell's atoms again at its volume, to 0.003 eV/Å, and found its force constants by perturbation theory, at 500 eV and Γ. They were interpolated to 4×4×4 wavevectors, with the long-ranged forces of the Born charges. A mode's diffusivity sums its couplings to the others by the heat flux, and we gave that sum's delta function a Gaussian's standard deviation of 1.2 meV, which is four spacings of the lower half of the modes. The modes have Bose–Einstein statistics, and the structure is frozen at every temperature. Anharmonicity, the long free paths of sound waves, any electrons' heat and a film's interfaces are left out.", "known_error": "It usually reads low, and it failed its check on films. For about 55 bulk oxide glasses at room temperature, it gave a median 0.8 of the measured value, and 0.65 to 1.1 for eight in ten. About a quarter of those were measured as diffusivities, which we multiplied by our own heat capacities. For 19 oxide and nitride films the median was 0.8 too, but that range was 0.5 to 1.6, and it predicted the changes between one laboratory's films no better than assuming none. In–Zn and In–Ga–Zn oxides read 0.45 to 0.75, and no oxide of Hf or Zr could be checked. Other temperatures are nearly unchecked, and the cold values can be much lower still, as Si₃N₄'s was at 100 K.", "at_300_k_w_per_m_k": 1.01, "along_x_y_and_z_at_300_k_w_per_m_k": [1.01, 0.923, 1.1], "by_temperature_w_per_m_k": {"100 K": 0.453, "150 K": 0.662, "200 K": 0.817, "250 K": 0.929, "300 K": 1.01, "400 K": 1.11, "500 K": 1.17, "600 K": 1.2}}, "dielectric_response": {"method": "Perturbation theory in r²SCAN+rVV10 by our DFT code, on a shifted 2×2×2 mesh, with the ions' part from the harmonic modes at Γ. One soft mode can dominate that part in a cell.", "known_error": "These weren't themselves checked against measurements. In 356 oxide cells both constants were a median 2% above those of a method in VASP, whose static constant erred by about 25% against measured oxides. That one was 1.6 to 1.8 times too high for five of nine films with much La or Zr, and only 0.4 to 0.6 of the four highest measured constants, those of Nb₂O₅, SrTa₂O₆, LaLuO₃ and a bismuth borate.", "electronic_dielectric_constant": 4.68, "static_dielectric_constant": 21.3, "mean_born_charges_e": {"Al": 3.2, "O": -2.46, "Ta": 5.72, "Ti": 4.88, "Zr": 5.23}}, "run_times": ["r²SCAN+rVV10 relaxation, perturbation theory with a field and Allen–Feldman sums in our DFT code (97 atoms): 374 s on 16 vCPUs (AMD EPYC)."]}